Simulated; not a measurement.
{"formula": "Na2BiPuO6", "space_group": "R3", "property": "electric field gradients and quadrupole couplings", "method": {"name": "r²SCAN+U (U = 1 eV on Pu)", "program": "dft", "known_error": "In our tests on 74 crystals, none a known magnet or with a U, 83 quadrupole couplings lay typically 10% from the measured ones, but small ones can be far off, and in four salts with nearly degenerate d orbitals Fe's Mössbauer splittings were mostly 1.6 to 3 times too large."}, "notes": ["The gradients are for atoms at rest. Vzz is the tensor's principal value of largest size. A coupling is the size of eQVzz/h, for the isotope's tabulated quadrupole moment Q (Stone, IAEA, INDC(NDS)-0833, 2021, and for Bi arXiv:2503.19488). A site's number counts its element's sites in the structure's order. The gradients are calculated with harder PAW data than usual, which can change the gradients at elements other than Bi by about a tenth.", "Spin–orbit coupling is left out, which can move the gradients at and beside Bi and Pu. In our tests it moved some heavy elements' by next to nothing, and Bi's in Bi₂Se₃ by over half.", "The gradients are those of the magnetic state, whose order, uneven filling of the orbitals or slight distortion can give a site a gradient or an asymmetry that the structure's symmetry forbids. Where it makes a site's atoms differ, the largest is given. An NQR line leaves out the hyperfine field of that order, which would split it.", "The remaining notes are on the crystal's structure and ground state.", "The ground state's two gaps alone don't show whether spin–orbit coupling has inverted the bands.", "With spin–orbit coupling a gap in r²SCAN+U is usually too narrow, unless the bands are inverted, so it needn't be nearer the real one than the gap without.", "r²SCAN+U can choose the wrong magnetic order, or give one to a crystal that really has none."], "caution": "The crystal's structure or ground state is in some doubt; see the notes after the results.", "values": {"sites": {"Na1": {"Vzz_1e21_V_per_m2": 1.35, "asymmetry": 0.0, "isotope": "23Na", "quadrupole_coupling_size_MHz": 3.4, "highest_NQR_line_MHz": 1.7}, "Na2": {"Vzz_1e21_V_per_m2": 0.92, "asymmetry": 0.0, "isotope": "23Na", "quadrupole_coupling_size_MHz": 2.31, "highest_NQR_line_MHz": 1.16}, "Bi": {"Vzz_1e21_V_per_m2": -0.57, "asymmetry": 0.25, "Vzz_axis": "at 43° to its shortest bond (to O)", "isotope": "209Bi", "quadrupole_coupling_size_MHz": 5.82, "highest_NQR_line_MHz": 0.964}, "Pu": {"Vzz_1e21_V_per_m2": null}, "O1": {"Vzz_1e21_V_per_m2": 6.82, "asymmetry": 0.1, "isotope": "17O", "quadrupole_coupling_size_MHz": 4.22, "highest_NQR_line_MHz": 1.26}, "O2": {"Vzz_1e21_V_per_m2": 7.23, "asymmetry": 0.13, "isotope": "17O", "quadrupole_coupling_size_MHz": 4.47, "highest_NQR_line_MHz": 1.34}}}, "structure": {"cell": {"a": 5.785, "c": 14.779}, "sites": [["Na", "3a", 0, 0, 0], ["Na", "3a", 0, 0, 0.4948], ["Bi", "3a", 0, 0, 0.2236], ["Pu", "3a", 0, 0, 0.7189], ["O", "9b", 0.0195, 0.4078, 0.46], ["O", "9b", 0.0781, 0.7114, 0.3039]], "relaxed_in": "r²SCAN+U (U = 1 eV on Pu)", "starting_structure": "a calculated one from the Alexandria database"}, "ground_state": {"method": "r²SCAN+U", "program": "dft", "energy_above_hull_meV_per_atom": 81, "magnetic_order": "antiferromagnetic"}, "notes_on_the_results": {"notes": ["In 10²¹ V/m², Vzz comes out as −1.08 (asymmetry 0.50) at Pu. That isn't given as a value, since the f shell may be partly filled, and this calculation can't be relied on for which of its orbitals are filled.", "By Löwdin's projections, Bi's p orbital along the axis of Vzz holds 0.52 electrons, and the two across it 0.52 each on average. These counts move charge from anions to cations, so they compare only between sites with like neighbours, and to about 0.03 electron. In our tests an imbalance of under 0.2 electron followed the gradient poorly.", "The remaining notes are on the crystal's structure and ground state.", "The ground state's moments on plutonium are the spins alone, without the orbital moments that spin–orbit coupling brings. The real moments on plutonium, and their order, may be quite different, or they may vanish.", "The electrons with a U may settle in several states, and this is the lowest that a search found in this cell."]}, "run_times": {"this_property": ["r²SCAN+U single point with electric field gradients (20 atoms, 200 k-points, spin-polarised, 800 eV cutoff): 5.9 min on 16 vCPUs (Intel Xeon).", "r²SCAN+U single point (20 atoms, 200 k-points, spin-polarised): 2.9 min on 16 vCPUs (Intel Xeon).", "Together these used 2.4 vCPU-hours."]}}